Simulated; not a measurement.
{"material": "A free film of polar orthorhombic (Pca2₁) ZrO2 with (111) faces, 5 layers of cations thick, at its crystal's own lattice, with 2 × (O replaced by NH) on each face of the cell", "series": ["A free film of polar orthorhombic (Pca2₁) ZrO2 with (111) faces, 5 layers of cations thick, at its crystal's own lattice, with both faces ended alike. What changes is the ending.", "A free film of a compound in the phase polar orthorhombic (Pca2₁) with (111) faces, 5 layers of cations thick, at its crystal's own lattice, with 2 × (O replaced by NH) on each face of the cell. What changes is the compound.", "A free film of ZrO2 with faces that come from the fluorite cube's {111}, 5 layers of cations thick, at its crystal's own lattice, with 2 × (O replaced by NH) on each face of the cell. What changes is the phase and its face.", "A free film of polar orthorhombic (Pca2₁) ZrO2 with (111) faces, 5 layers of cations thick, at its crystal's own lattice, with n × (O replaced by NH) on each face of the cell. What changes is the number n."], "method": "Plane-wave PAW DFT in VASP 6.6.1, with static nuclei and a 600 eV cutoff, on a neutral periodic film of Zr20O36N4H4 with 14 Å of vacuum and a dipole correction. It was cut from the crystal's r²SCAN+rVV10 structure (indexed on a cell of 5.273, 5.062 and 5.085 Å at 90.0°, 90.0° and 90.0°), with a face of 7.175 × 7.310 Å at 60.8°. Energies are on a 1×2 k-mesh that is shifted off Γ. Levels are on a 2×2 one with Γ, which can miss a band's edge, and so are HSE06's energies, as differences from r²SCAN+rVV10's. One-shot HSE06 is HSE06's energy and levels on r²SCAN+rVV10's orbitals, without self-consistency. There is no vibrational energy, substrate or electrode. The learned potential PET-MAD, with an electrostatic term of ours, relaxed 1052 arrangements of a face on 1 cut of the crystal, with the inside held, and then 48 whole films. It also relaxed 1 start made from the forms that like films take at another thickness or strain, in a smaller cell or in a like compound. This film comes from such a start. With steps from PET-MAD, r²SCAN+rVV10 relaxed 7 structures, and this is the lowest that keeps the phase. The others ended +0.04, +0.17, +0.21, +0.24, +0.32 and +0.34 eV from it. No larger cell was searched, and no other phase unless this film or a like one fell into it. Every atom was free, with no symmetry. The other functionals' values are single points on that structure and on its crystal's. By our own marks, a film keeps its phase if at most a twentieth of its middle layers' bonds break, as few are new, and as vectors they lie within 0.35 Å of the crystal's on average. A bond that moves by over 1.2 Å counts as broken.", "known_errors": ["We have no measured energy for this sort of ending.", "The crystals' ionisation energies in HSE06, one-shot or self-consistent, against 9 from photoemission on oxides and GaN: 7% off on average (our mark is 10%), and 3 are too large in size; the changes between them are 71% off (mark 50%), and 24 of 27 go the right way. This missed our marks.", "A search with twice the effort, from another seed, found a lower form, by over 0.02 J/m², in 3 of 34 films with an ending or moved ions that keep their phase. The largest gain was 0.09 J/m², or 8% of their mean surface energy.", "The records give the forms so found, but a film with no such start may have missed as much.", "With hydrogen on the faces, the levels depend on which of several nearly tied arrangements is lowest. In 33 of our first 94 watered films with several forms, those within 0.1 eV of each other differed by over 0.5 eV in the vacuum's step, and by up to 1.9 eV, or 30% of an ionisation energy.", "In PBEsol, Quantum ESPRESSO's energies for each area differ from VASP's by 1.1% on average, in 82 of our bare films.", "On average over the 319 of our bare ZrO2 films that had both, one-shot HSE06 differs from self-consistent HSE06 by 0.2% in the energy for each area, +0.05 eV (+0.6%) in the ionisation energy and +0.12 eV (+2.4%) in the gap."], "doubts": ["Some of these results are doubtful; see the notes after them."], "thickness_at_the_crystal's_density_nm": 1.48, "r²SCAN+rVV10_phase": "Of the 53 bonds that its middle has as cut, it has broken 0, and it has made 0 new. As vectors they lie 0.11 Å from the crystal's. The coordination there is 6.6. So it keeps its phase.", "energies": {"about": "The film's energy over that of its crystal and the gases, for the area of its two faces, so it's their mean. The cell takes up 4 NH3 and gives off 4 H2O, as free molecules at 0 K.", "excess_energy_J_per_m2": {"r²SCAN+rVV10": 2.273, "r²SCAN": 2.058, "PBEsol": 1.928, "LDA": 2.168, "one-shot HSE06": 1.901, "spread_as_percent_of_the_main_value": 16}, "the_compound's_usual_phase": "monoclinic (P2₁/c)", "the_film's_energy_over_that_phase's_crystal_and_the_gases_meV_per_cation": {"r²SCAN+rVV10": 684.0, "r²SCAN": 637.7, "PBEsol": 602.9, "LDA": 659.4, "one-shot HSE06": 605.2}, "its_own_crystal's_part_of_that_meV_per_cation": {"r²SCAN+rVV10": 34.8, "r²SCAN": 50.0, "PBEsol": 52.3, "LDA": 40.1, "one-shot HSE06": 62.4}, "coverage": "4.37 × (O replaced by NH) per nm²", "energy_of_the_change_from_the_bare_film_eV": {"for": "each (O replaced by NH)", "r²SCAN+rVV10": 0.977, "r²SCAN": 1.013, "PBEsol": 0.909, "LDA": 0.906, "one-shot HSE06": 0.936, "methods_agree_on_the_sign": "yes"}}, "r²SCAN+rVV10_stress": {"about": "The film's stress beyond its crystal's, as the mean of its two faces. It's positive where a face would shrink, and x is along the cell's first axis.", "excess_stress_N_per_m": {"xx": 2.33, "yy": 3.18, "xy": 0.08}}, "r²SCAN+rVV10_polarisation": {"the_crystal's_bound_charge_by_formal_charges": "0.91 e on each face of the cell (32 μC/cm²), positive on the bottom", "cations'_mean_shift_against_the_anions_along_x_y_and_the_normal_A": {"in_the_crystal": [0.205, -0.115, -0.169], "in_the_film's_middle": [0.203, -0.095, -0.064]}, "about_that_shift": "The film's is the crystal's, plus the mean change in each middle cation's offset from the centre of the 8 anions that are its nearest in the unstrained crystal. ", "that_shift_in_the_middle_along_the_crystal's_as_percent_of_it": 76}, "levels_eV": {"the_top's_vacuum_over_the_bottom's": {"r²SCAN+rVV10": 1.26, "r²SCAN": 1.26, "PBEsol": 1.16, "LDA": 1.2}, "about_the_edges": "Against the vacuum beside each face. The film's own edges are its last filled and first empty levels, wherever in the film they lie. The crystal's edges are those of the bulk, placed by the mean potential at the middle layers' cations, so they leave out surface states and confinement.", "the_film's_own_edges": {"r²SCAN+rVV10": {"top": {"ionisation_energy": 6.19, "electron_affinity": 3.0}, "bottom": {"ionisation_energy": 4.93, "electron_affinity": 1.74}, "gap": 3.19}, "one-shot HSE06": {"top": {"ionisation_energy": 6.9, "electron_affinity": 2.56}, "bottom": {"ionisation_energy": 5.64, "electron_affinity": 1.3}, "gap": 4.34}}, "the_crystal's_edges": {"r²SCAN+rVV10": {"top": {"ionisation_energy": 6.69, "electron_affinity": 2.31}, "bottom": {"ionisation_energy": 5.43, "electron_affinity": 1.05}, "gap": 4.39}, "one-shot HSE06": {"top": {"ionisation_energy": 7.44, "electron_affinity": 1.83}, "bottom": {"ionisation_energy": 6.18, "electron_affinity": 0.57}, "gap": 5.6}}, "change_in_the_crystal's_ionisation_energy_from_the_bare_film_as_the_faces'_mean": {"r²SCAN+rVV10": -1.38, "one-shot HSE06": -1.38, "methods_agree_on_the_sign": "yes"}}, "r²SCAN+rVV10_structure": {"about": "Coordinations are Hoppe's effective ones, with their weighted bond lengths. An anion's charge is Bader's, with its hydrogens'. A face's anions are those down to 1.2 Å under its outer layer of cations.", "space_group_within_0.05_A": "P1", "its_cut_leaves_two_like_faces": false, "the_crystal": {"coordination": 6.8, "bond_A": 2.148, "bader_charge_e": 2.68, "anions": ["4 O on 3 cations at 2.12 Å, -1.33 e", "4 O on 4 cations at 2.19 Å, -1.35 e"]}, "layers_of_cations_from_the_top": {"coordination": [5.7, 6.7, 6.6, 6.7, 5.6], "bond_A": [2.127, 2.16, 2.145, 2.139, 2.147], "bader_charge_e": [2.64, 2.65, 2.67, 2.68, 2.61]}, "spacings_between_them_A": [2.961, 2.948, 2.979, 2.971], "their_changes_from_the_crystal's_percent": [-0.2, -0.6, 0.4, 0.2], "each_face's_anions_and_any_foreign_ones_inside": {"top": ["1 NH2 on 2 cations at 2.32 Å, -0.63 e", "1 O on 2 cations at 2.01 Å, -1.28 e", "4 O on 3 cations at 2.16 Å, -1.34 e", "2 O on 4 cations at 2.19 Å, -1.34 e"], "bottom": ["2 NH on 3 cations at 2.30 Å, -1.25 e", "1 O on 2 cations at 2.02 Å, -1.29 e", "3 O on 3 cations at 2.15 Å, -1.36 e", "2 O on 4 cations at 2.20 Å, -1.35 e"], "inside": ["1 N on 4 cations at 2.14 Å, -1.67 e"]}, "cell_A": [[7.175, 0.0, 0.0], [3.572, 6.378, 0.0], [0.0, 0.0, 30.1]], "fractional_positions": {"H": "0.2134 0.1729 0.7671; 0.2970 0.3417 0.7647; 0.3101 0.3845 0.2357; 0.7447 0.9156 0.2329", "N": "0.2437 0.2624 0.7455; 0.3276 0.3589 0.5773; 0.2945 0.4019 0.2696; 0.7688 0.9031 0.2665", "O": "0.7462 0.9485 0.7265; 0.3042 0.8647 0.7199; 0.7943 0.3305 0.7190; 0.1516 0.6280 0.7033; 0.6668 0.6809 0.6776; 0.5172 0.2631 0.6665; 0.1317 0.1882 0.6660; 0.9375 0.9469 0.6382; 0.3998 0.6438 0.6281; 0.9784 0.5476 0.6238; 0.4752 0.9889 0.6217; 0.8009 0.3365 0.6004; 0.7894 0.8649 0.5670; 0.1911 0.9417 0.5646; 0.5927 0.6347 0.5371; 0.0579 0.3215 0.5264; 0.6536 0.2210 0.5228; 0.1279 0.6799 0.5200; 0.4663 0.0173 0.4981; 0.9928 0.0364 0.4769; 0.4476 0.5490 0.4676; 0.8381 0.6351 0.4643; 0.2476 0.3201 0.4376; 0.7194 0.0134 0.4277; 0.3085 0.9067 0.4237; 0.7915 0.3597 0.4217; 0.1256 0.7035 0.3998; 0.6517 0.7211 0.3787; 0.1035 0.2262 0.3676; 0.4969 0.3195 0.3650; 0.8991 0.0087 0.3392; 0.9734 0.5842 0.3282; 0.3901 0.6843 0.3275; 0.4535 0.0429 0.3254; 0.7753 0.3982 0.2888; 0.1554 0.9951 0.2680", "Zr": "0.9775 0.9963 0.7012; 0.9834 0.4713 0.6956; 0.4749 0.0134 0.6946; 0.4729 0.5433 0.6929; 0.6602 0.6755 0.6020; 0.6410 0.1689 0.6003; 0.1456 0.2147 0.5966; 0.1322 0.6972 0.5918; 0.3251 0.3558 0.5065; 0.3120 0.8480 0.5009; 0.8033 0.8978 0.4977; 0.7909 0.3872 0.4939; 0.9831 0.0391 0.4048; 0.9766 0.5267 0.4021; 0.4614 0.5822 0.3994; 0.4496 0.0735 0.3968; 0.6552 0.7214 0.3091; 0.6169 0.2200 0.3026; 0.1235 0.2486 0.2998; 0.1048 0.7683 0.2968"}}, "notes_on_the_results": {"doubts": ["By formal charges, the crystal's polarisation and any moved ions leave over 11 μC/cm² on each face. So its energy and stress include those of the field and the changed polarisation throughout it, and aren't its faces' own."]}, "run_times": ["a crystal's r²SCAN+rVV10 relaxation in VASP, with steps from PET-MAD, 2 runs (12 atoms): 274 to 1,361 s each on 16 vCPUs (AMD EPYC).", "a search of the faces with the learned potential PET-MAD, 5 runs (60 to 64 atoms): 288 to 628 s each on 16 vCPUs (AMD EPYC, Intel Xeon).", "a film's r²SCAN+rVV10 relaxation in VASP, with steps from PET-MAD, 10 runs (60 to 64 atoms): 587 to 2,165 s each on 16 vCPUs (AMD EPYC, Intel Xeon).", "relaxations with the learned potential PET-MAD, 3 runs (60 to 64 atoms): 36 to 103 s each on 8 vCPUs (AMD EPYC, Intel Xeon).", "a film's single points in VASP, in r²SCAN+rVV10, r²SCAN, PBEsol and the LDA, with Bader's charges by critic2, 2 runs (60 to 64 atoms): 1,289 to 2,123 s each on 16 vCPUs (AMD EPYC).", "a film's one-shot HSE06 single point in VASP, after one in r²SCAN+rVV10, 2 runs (60 to 64 atoms): 1,203 to 1,404 s each on 16 vCPUs (AMD EPYC).", "a crystal's single points in VASP, in r²SCAN+rVV10, r²SCAN, PBEsol and the LDA, with Bader's charges by critic2 (12 atoms): 209 s on 8 vCPUs (Intel Xeon).", "a crystal's one-shot HSE06 single point in VASP, after one in r²SCAN+rVV10, 3 runs (12 atoms): 171 to 297 s each on 8 vCPUs (AMD EPYC).", "a crystal's single points in VASP, in r²SCAN+rVV10, r²SCAN, PBEsol and the LDA, with Bader's charges by critic2, 2 runs (12 atoms): 179 to 240 s each on 16 vCPUs (AMD EPYC).", "a molecule's r²SCAN+rVV10 relaxation in VASP, and its single points in the other functionals, 2 runs (3 to 4 atoms): 344 to 457 s each on 16 vCPUs (AMD EPYC, Intel Xeon)."]}